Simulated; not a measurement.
{"formula": "Cs4Ga2Se5", "space_group": "P-1", "property": "phonon spectrum", "method": {"name": "harmonic phonons by finite displacements in r²SCAN+rVV10", "program": "The DFT code for the forces and phonopy 4.13 for the interpolation, with our own scripts for the force constants and sums", "known_error": "In our tests of r²SCAN on insulators without moments, the highest optical frequency at Γ, without any longitudinal shift, was typically 1.3% from the measured one (91 crystals) and the entropy at 298 K 1.2% (62), with nine in ten within about 6 and 4%, but one soft polar mode was 30% too low."}, "notes": ["The force constants are from frozen waves at 8 distinct wavevectors, on a superlattice that is at least 15 Å across.", "The LO–TO splitting is from Born charges and ε∞ found by perturbation theory with r²SCAN.", "The optical frequencies at Γ are without the shift of the longitudinal modes.", "The sums over the modes are given whether or not the crystal survives to each temperature, and leave out anharmonicity and thermal expansion.", "An instability between the calculated wavevectors could be missed, as could a weak one to a uniform strain.", "The Debye temperature is that of a Debye spectrum with the same mean frequency, and can lie far from the usual one, which rests on the sound waves.", "The dispersion's lines are in the reciprocal axes of the conventional cell, and run from Γ up to the wave that doubles the primitive cell. A point with * is interpolated, which is least sure for the lowest branches, and can make a real mode imaginary. At ζ = 0 the longitudinal modes have their shift for that direction.", "Wavevectors q are in the reciprocal axes of the conventional cell.", "The remaining notes are on the crystal's structure and ground state.", "The gap in r²SCAN+rVV10 is typically 20 to 30% too narrow, by our tests."], "caution": "Some of these results are doubtful; see the notes after them.", "structure": {"cell": {"a": 7.726, "b": 9.436, "c": 11.179, "alpha": 75.84, "beta": 87.34, "gamma": 80.62}, "sites": [["Cs", "2i", 0.0375, 0.1155, 0.2459], ["Cs", "2i", 0.2127, 0.5763, 0.3683], ["Cs", "2i", 0.4194, 0.8249, 0.5885], ["Cs", "2i", 0.4176, 0.7918, 0.9981], ["Ga", "2i", 0.0947, 0.4127, 0.9015], ["Ga", "2i", 0.2723, 0.2186, 0.7088], ["Se", "2i", 0.092, 0.1602, 0.9003], ["Se", "2i", 0.1382, 0.1922, 0.5315], ["Se", "2i", 0.2034, 0.4543, 0.0885], ["Se", "2i", 0.2687, 0.4837, 0.7191], ["Se", "2i", 0.4422, 0.9166, 0.2623]], "relaxed_in": "r²SCAN+rVV10", "starting_structure": "a measured one from the Crystallography Open Database"}, "values": {"has_imaginary_modes": null, "highest_frequency_cm-1": 284, "optical_frequencies_at_gamma_cm-1": [22, 25, 36, 38, 39, 41, 43, 43, 44, 45, 47, 48, 50, 51, 54, 55, 55, 58, 59, 60, 60, 62, 63, 64, 69, 72, 74, 77, 77, 80, 80, 83, 85, 87, 91, 93, 94, 102, 105, 108, 108, 114, 119, 121, 127, 131, 145, 166, 166, 183, 185, 192, 193, 202, 228, 243, 246, 252, 254, 262, 270, 272, 278], "highest_longitudinal_frequency_at_gamma_cm-1": 284, "frequencies_at_zone_boundary_cm-1": {"q = (1/2, 1/2, 0)": [8, 22, 24, 30, 33, 34, 37, 37, 41, 41, 43, 46, 47, 47, 49, 50, 50, 52, 55, 57, 59, 59, 61, 61, 62, 64, 66, 67, 70, 71, 74, 77, 81, 82, 83, 86, 87, 89, 91, 94, 105, 105, 107, 112, 114, 120, 121, 126, 131, 145, 166, 167, 182, 186, 193, 193, 202, 229, 241, 248, 250, 257, 267, 271, 278, 278], "q = (1/2, 1/2, 1/2)": [16, 24, 25, 32, 36, 38, 39, 40, 41, 42, 43, 44, 46, 46, 49, 50, 51, 53, 53, 55, 57, 58, 58, 61, 62, 63, 65, 65, 66, 72, 76, 79, 80, 82, 85, 85, 86, 88, 91, 92, 104, 106, 110, 110, 114, 119, 120, 127, 135, 143, 167, 167, 183, 185, 193, 193, 202, 229, 243, 248, 251, 254, 265, 274, 277, 279], "q = (1/2, 0, 0)": [16, 22, 26, 28, 30, 32, 34, 38, 40, 40, 41, 43, 44, 48, 50, 52, 52, 52, 53, 54, 57, 57, 59, 60, 61, 63, 66, 69, 71, 75, 78, 80, 81, 82, 84, 85, 85, 91, 91, 94, 101, 106, 109, 112, 115, 120, 120, 124, 133, 145, 166, 166, 184, 185, 192, 193, 202, 231, 241, 247, 254, 255, 262, 271, 278, 281], "q = (0, 0, 1/2)": [17, 20, 22, 24, 31, 33, 36, 38, 38, 41, 42, 43, 46, 46, 47, 51, 51, 52, 54, 54, 57, 58, 59, 60, 61, 66, 67, 68, 70, 73, 77, 80, 82, 83, 85, 85, 86, 89, 92, 93, 102, 106, 108, 111, 114, 119, 121, 129, 134, 144, 165, 167, 185, 185, 192, 193, 202, 235, 246, 249, 254, 256, 262, 271, 276, 279], "q = (1/2, 0, 1/2)": [17, 20, 23, 30, 31, 37, 37, 40, 41, 42, 43, 44, 46, 46, 48, 50, 51, 52, 53, 54, 58, 58, 58, 59, 62, 63, 64, 68, 72, 73, 78, 78, 78, 82, 83, 84, 89, 91, 92, 93, 102, 105, 108, 110, 115, 119, 123, 128, 131, 146, 165, 166, 183, 185, 192, 193, 202, 231, 246, 246, 253, 256, 260, 271, 279, 280], "q = (0, 1/2, 0)": [17, 18, 24, 30, 30, 35, 35, 37, 39, 40, 44, 46, 46, 46, 47, 48, 53, 53, 54, 56, 57, 57, 59, 61, 62, 65, 66, 67, 70, 71, 74, 80, 80, 83, 85, 85, 88, 90, 92, 92, 105, 105, 109, 113, 114, 120, 121, 125, 135, 143, 167, 168, 182, 185, 193, 195, 202, 234, 243, 246, 252, 259, 267, 272, 273, 278], "q = (0, 1/2, 1/2)": [22, 24, 26, 29, 29, 34, 34, 38, 40, 43, 43, 45, 48, 48, 49, 49, 51, 54, 55, 57, 57, 59, 59, 60, 62, 63, 63, 66, 67, 69, 74, 78, 81, 83, 84, 85, 88, 90, 92, 93, 105, 106, 107, 111, 115, 119, 122, 128, 131, 145, 166, 168, 182, 186, 193, 194, 202, 231, 246, 248, 254, 258, 269, 270, 274, 278]}, "dispersion_cm-1": {"(ζ, 0, 0)": {"ζ = 0": [0, 0, 0, 24, 25, 36, 38, 39, 41, 43, 43, 44, 45, 47, 48, 50, 51, 54, 55, 56, 59, 59, 60, 61, 62, 64, 68, 70, 72, 74, 77, 79, 80, 81, 83, 85, 87, 91, 94, 96, 102, 105, 108, 111, 114, 119, 122, 127, 131, 145, 166, 166, 184, 185, 192, 193, 202, 234, 243, 247, 253, 254, 262, 270, 278, 282], "ζ = 1/4*": [12, 14, 20, 24, 29, 34, 35, 38, 40, 41, 42, 44, 45, 48, 49, 49, 52, 52, 53, 55, 57, 58, 60, 62, 63, 64, 64, 70, 73, 74, 78, 79, 80, 82, 83, 85, 88, 89, 92, 95, 101, 105, 108, 112, 115, 119, 121, 125, 132, 145, 166, 166, 184, 185, 192, 193, 202, 232, 242, 247, 254, 255, 262, 271, 279, 282], "ζ = 1/2": [16, 22, 26, 28, 30, 32, 34, 38, 40, 40, 41, 43, 44, 48, 50, 52, 52, 52, 53, 54, 57, 57, 59, 60, 61, 63, 66, 69, 71, 75, 78, 80, 81, 82, 84, 85, 85, 91, 91, 94, 101, 106, 109, 112, 115, 120, 120, 124, 133, 145, 166, 166, 184, 185, 192, 193, 202, 231, 241, 247, 254, 255, 262, 271, 278, 281]}, "(0, ζ, 0)": {"ζ = 0": [0, 0, 0, 22, 25, 36, 38, 39, 41, 43, 43, 45, 45, 47, 49, 50, 51, 54, 55, 56, 58, 59, 60, 61, 62, 63, 64, 69, 72, 75, 77, 80, 80, 83, 83, 85, 87, 91, 94, 94, 105, 106, 108, 110, 114, 119, 121, 127, 131, 145, 166, 168, 183, 185, 193, 194, 202, 234, 243, 246, 254, 259, 263, 270, 274, 278], "ζ = 1/4*": [11, 15, 20, 25, 28, 33, 36, 38, 40, 41, 41, 44, 47, 48, 50, 51, 51, 54, 55, 55, 57, 58, 60, 61, 62, 64, 65, 68, 71, 72, 76, 79, 79, 84, 84, 86, 88, 90, 93, 94, 104, 105, 109, 111, 114, 120, 121, 126, 133, 144, 166, 168, 183, 185, 193, 195, 202, 234, 243, 246, 253, 259, 265, 271, 273, 278], "ζ = 1/2": [17, 18, 24, 30, 30, 35, 35, 37, 39, 40, 44, 46, 46, 46, 47, 48, 53, 53, 54, 56, 57, 57, 59, 61, 62, 65, 66, 67, 70, 71, 74, 80, 80, 83, 85, 85, 88, 90, 92, 92, 105, 105, 109, 113, 114, 120, 121, 125, 135, 143, 167, 168, 182, 185, 193, 195, 202, 234, 243, 246, 252, 259, 267, 272, 273, 278]}, "(0, 0, ζ)": {"ζ = 0": [0, 0, 0, 23, 25, 36, 38, 39, 41, 43, 43, 44, 45, 47, 49, 50, 51, 54, 55, 56, 58, 59, 60, 60, 62, 64, 65, 71, 72, 74, 77, 79, 80, 83, 83, 85, 87, 91, 93, 94, 102, 105, 108, 110, 115, 119, 122, 127, 133, 145, 166, 166, 184, 185, 192, 193, 202, 237, 243, 250, 254, 256, 263, 270, 276, 278], "ζ = 1/4*": [9, 12, 19, 24, 27, 34, 35, 37, 41, 42, 42, 45, 45, 48, 50, 50, 52, 53, 53, 55, 57, 59, 59, 60, 61, 65, 66, 69, 71, 74, 77, 79, 81, 82, 83, 85, 88, 90, 93, 93, 102, 105, 108, 111, 114, 119, 122, 128, 134, 144, 165, 167, 184, 185, 192, 193, 202, 236, 245, 249, 254, 256, 262, 271, 276, 278], "ζ = 1/2": [17, 20, 22, 24, 31, 33, 36, 38, 38, 41, 42, 43, 46, 46, 47, 51, 51, 52, 54, 54, 57, 58, 59, 60, 61, 66, 67, 68, 70, 73, 77, 80, 82, 83, 85, 85, 86, 89, 92, 93, 102, 106, 108, 111, 114, 119, 121, 129, 134, 144, 165, 167, 185, 185, 192, 193, 202, 235, 246, 249, 254, 256, 262, 271, 276, 279]}}, "density_of_states": {"bin_width_cm-1": 20, "percent_of_modes": [2, 11, 22, 14, 12, 9, 5, 2, 3, 6, 2, 2, 6, 6, 0]}, "mean_frequency_cm-1": 107, "mean_frequency_by_element_cm-1": {"Cs": 55, "Ga": 176, "Se": 121}, "debye_temperature_of_the_mean_frequency_K": 206, "widest_gap_cm-1": 26, "branch_groups": [{"branches": 49, "range_cm-1": [0, 135], "kinetic_energy_percent": {"Cs": 49, "Se": 42}}, {"branches": 1, "range_cm-1": [143, 146], "kinetic_energy_percent": {"Se": 69, "Ga": 30}}, {"branches": 2, "range_cm-1": [165, 168], "kinetic_energy_percent": {"Se": 54, "Ga": 45}}, {"branches": 4, "range_cm-1": [182, 195], "kinetic_energy_percent": {"Se": 78, "Ga": 22}}, {"branches": 1, "range_cm-1": [202, 202], "kinetic_energy_percent": {"Se": 93}}, {"branches": 9, "range_cm-1": [228, 284], "kinetic_energy_percent": {"Ga": 59, "Se": 41}}], "zero_point_energy_meV_per_atom": 20.0, "vibrational_free_energy_meV_per_atom": {"50 K": 18, "100 K": 9, "200 K": -24, "298 K": -68, "600 K": -248, "1000 K": -545}, "vibrational_entropy_J_per_K_mol_atoms": {"50 K": 11.3, "100 K": 23.2, "200 K": 38.3, "298 K": 47.8, "600 K": 64.9, "1000 K": 77.6}, "isochoric_heat_capacity_J_per_K_mol_atoms": {"50 K": 14.0, "100 K": 19.9, "200 K": 23.3, "298 K": 24.2, "600 K": 24.7, "1000 K": 24.9}, "isochoric_specific_heat_at_298_K_J_per_g_K": 0.249, "mean_on_site_force_constant_N_per_m": {"Cs": 28, "Ga": 157, "Se": 91}, "rms_displacement_along_one_axis_at_298_K_Å": null, "rms_displacement_along_one_axis_at_0_K_Å": null, "rms_displacement_by_axis_at_298_K_Å": null}, "ground_state": {"method": "r²SCAN+rVV10", "program": "dft", "energy_above_hull_meV_per_atom": 3, "magnetic_order": "none"}, "notes_on_the_results": {"notes": ["The zone's boundary is listed only where a wave doubles the cell. The softest mode there has 73% of its kinetic energy on Cs and 23% on Se. Cs moves furthest.", "A mode at Γ or on the zone's boundary is too soft, beside the calculation's noise, to be sure of its frequency or that it's real, so the displacements are unsettled and may be far off, and the sums at 50 to 200 K are less sure than the rest."]}, "run_times": {"this_property": ["r²SCAN+rVV10 single point, 298 runs: from 17 s (22 atoms, 32 k-points) to 2.9 min (44 atoms, 16 k-points) on 16 vCPUs, summing to 5.6 h.", "r²SCAN DFPT permittivity and Born charges with their ground state (22 atoms, 24 k-points, further k-points of its own for the field's response): 5 s on one H100 GPU.", "phonopy, phonon spectrum and thermal properties from given force constants (22 atoms): 8 s on 4 vCPUs (AMD EPYC).", "phonopy, phonon density of states from given force constants (22 atoms): 3 s on 4 vCPUs (AMD EPYC).", "phonopy, phonon dispersion from given force constants (22 atoms): 2 s on 4 vCPUs (AMD EPYC).", "Together these used 90 vCPU-hours and 5 s of an H100."]}}